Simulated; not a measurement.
{"title": "A matched pair for the selective deposition of Ru: Ru(EtCp)₂, with aniline as the inhibitor, on Ru(0001) and on AlN", "precursor": "Ru(EtCp)₂ [bis(ethylcyclopentadienyl)ruthenium]", "inhibitor": "aniline", "co-reactant": "H₂ [hydrogen]", "series": ["Selective deposition: Ru(EtCp)₂ [bis(ethylcyclopentadienyl)ruthenium], after each inhibitor, on two surfaces. The first is bare Ru(0001), and the second is AlN(0001), with NH₂ on three in four of the top Al atoms and NH₃ on the rest", "Selective deposition: Ru(EtCp)₂ [bis(ethylcyclopentadienyl)ruthenium], after aniline, on two surfaces. The first is bare Ru(0001), and the second is each member in turn"], "method": "Plane-wave PAW DFT, on periodic slabs. Learned potentials quenched any glass and proposed the poses and paths, and r²SCAN+rVV10 refined the lowest, so it gives the structures, bond lengths and charges. The other functionals' energies are single points on those structures, with hybrids only where the slab has a gap. A lower pose or path may exist, and only a few sorts of first reaction were searched. On a layer those were up to three sorts at what is left of the surface, and one attack on the inhibitor.", "known_errors": "Such calculations failed our test of whether they predict a measured selectivity. A kinetic rule, which we fixed beforehand, turned their energies into a call of growth on one surface, on the other, or with no selectivity. It was right for 22 of 50 published cases (44%), where always saying “no selectivity” is right for 25. Of the 25 selective cases it got 6 and had 3 backwards, and it called 9 of the other 25 selective. Where all the functionals agreed it was right for 19 of 38. On 24 further cases it got 11, as does that same guess. This tests the slabs, the energies and that rule together, and says nothing of any one energy's accuracy. The simpler comparisons of rates that are given here weren't tested themselves, and neither they nor the methods' agreement should be read as a forecast of whether or where a film grows. Each surface is one small, ideal patch, which is taken to stay as it is. A rate is that of the most reactive site that was found, however scarce, so a face with few such sites can seem as reactive as one with many. Steps, grain boundaries, dirt, later reactions, the precursor's decomposition in the gas and the growth of nuclei are left out, so a ratio of first steps' rates isn't a film's selectivity. This method's transition states missed our check against measurements: r²SCAN+rVV10 put 18 of 19, mostly of small molecules on silicon and metals, lower against the gas than experiments do, and was off by 0.38 eV on average (76% of their mean size, or 3.7 decades in a rate at 250 °C), and rev-vdW-DF2 by 0.30 eV (59%). A second check judged r²SCAN+rVV10's mean errors by pass marks that we fixed beforehand. Its measurements are mostly of small molecules, and its desorptions mostly of weakly bound ones, near 200 K. The 55 free-energy barriers to desorption from metals were 22% off, mostly too high, which passes, but is no better than guessing one value for all (rev-vdW-DF2 was 30% off, mostly too low, and misses). Without Au and Ag r²SCAN+rVV10's error is 32%, which would miss. The 31 on bare oxides and graphite were 18% off, which passes (rev-vdW-DF2 was 29% off, and misses). The 20 prefactors of desorption were 1.5 decades off, mostly too high, which only just passes, but is no better than guessing one value for all. The 16 free-energy barriers to a first reaction on metals were 26% off, mostly too low, which misses (rev-vdW-DF2 was 26% off, mostly too low, and misses). The 14 free-energy barriers to a layer's decomposition on metals were 51% off, mostly too high, which misses, and is no better than guessing one value for all (rev-vdW-DF2 was 50% off, and misses). The worst was four times too high, in a perfect layer that left its fragments no free site, and 3 more layers gave no value. The 10 chances that a precursor reacts at a collision were 4.2 decades off, too high in 8, which misses, and is no better than guessing one value for all (rev-vdW-DF2 was 4.0 decades off, too high in 8, and misses). About half of those references are our estimates from the dose that saturates a face, whereas the calculation is for its best site. The 12 chances that H₂ or CH₄ reacts at a collision with a metal were 1.6 decades off, too high in 12, which passes (rev-vdW-DF2 was 1.0 decades off, too high in 10, and passes). The 43 full layers' densities were 27% off, which misses. On metals the outcome was right for 42 of 43 molecules that react on heating, and 18 of 27 that leave whole, which misses. Another 5 of its slowest cases hadn't ended. No rate was checked for a precursor of Mo, Ru or Hf, on a native oxide, or for any precursor on a layer.", "definitions": "Energies are electronic ones, in eV, with no zero-point term. A binding energy, a top and a reaction energy count from the surface and the molecule apart, and are negative where they lie lower. A reaction's top is its highest saddle, or what stands in for one, and its products may lie higher still. Its barrier is that top above the whole molecule's bound state, as it's given. No barrier was searched between that state and the gas or a path's start, so the desorption barrier is taken as the binding's size. A reaction's values are those of the site where its path was followed, and its product may lie lower at another. A table of the fastest reaction's rates takes each method's own fastest at each temperature. But on a layer each reaction's way in from the gas was followed too, and gives the top where it's the harder step. A layer's loss counts from the intact layer, with any co-reactant apart. It's that of one of the better-held molecules, so a weaker one may go sooner, and the last ones later. A method that has no value for it is given r²SCAN+rVV10's in the fates. Those and the uptakes are a freshly dosed layer's, before any co-reactant. A star marks what is bound to the surface, and ·H a molecule or ligand that has taken up a hydrogen.", "rates": {"about": "Rates are by transition-state theory, from each named method's energies on r²SCAN+rVV10's structures, with a value for each temperature. The spread is the range of the methods' logarithms. rev-vdW-DF2 and optB88-vdW are close kin, so their agreement shows little. Gases are ideal, with their translation, rigid rotation, symmetry number and spin. Calculated vibrations are r²SCAN+rVV10's harmonic ones, of the whole molecule and of the surface's light atoms that it engages. A small imaginary one counts as real, and any under 50 cm⁻¹ is raised to that. Estimated vibrations come from a rule of ours, which turns a gas's rigid motions into soft vibrations and is fitted to calculated ones, so their prefactors are only typical ones. On 919 calculated states, most of them outside that fit, it misses the free energy's thermal part by 12% on average (about 13-fold in a rate at 280 °C), and by far more with bulky ligands, so it's shifted to match a like calculated state where there is one. For a bulky precursor that is bonded or reacting on an insulator's layer, that shift instead comes from fits of ours to how tightly its structure is held, made on about 4,000 calculated states. With each face left out in turn, they miss those states' thermal part by 5% on average (about threefold in a rate at 250 °C). They're less sure in the most crowded states, and at a top that is no saddle. On a conductor's layer the same fits are used, and are less sure, since they were made on insulators. They're corrected there by half of their mean miss on the clean face, for that precursor or else for others. Every site is taken to cover 0.2 nm², to match the calculated one, to ignore its neighbours and to trap each molecule that strikes it while it's empty. Desorption follows from that by detailed balance. “At once” marks a constant over kT/h, about 10¹³ s⁻¹, where this theory fails and no spread is given. A reaction's rate is how fast an unreacted site is converted for good, if that were its only reaction. A product can fall back until its by-product leaves, or until a further step uses it up, which is assumed to take a second. Only the time that a site spends unreacted is counted, so a rate can exceed that step's. A layer's group that leaves as a molecule counts as lost only once it's in the gas. An H atom that splits off an arriving molecule on a metal is assumed not to return. The rate includes the wait for a molecule, so it can't exceed the collisions, and methods that all reach that limit may still differ on the barrier. Tunnelling, other conformers and a weakly bound molecule's free gliding are left out, so the spread isn't the whole error. These are single steps on an ideal face, and not rates of growth.", "celsius": [150, 250, 350], "pressures_Pa": {"precursor": 10, "inhibitor": 100, "co-reactant": 100}}, "surfaces": {"Ru(0001)": {"is": "bare Ru(0001)", "work_function_eV": {"r²SCAN+rVV10": 5.15}}, "AlN": {"is": "AlN(0001), with NH₂ on three in four of the top Al atoms and NH₃ on the rest", "note": "The slab is undoped, so the field of the crystal's spontaneous polarisation isn't screened by carriers. Its lowest empty level lies at its back, which narrows its gap and can take an adsorbate's electron.", "slab's_band_edges_from_the_vacuum_eV": {"r²SCAN+rVV10": {"highest_filled": -5.23, "lowest_empty": -2.35}, "HSE06-D3(BJ)": {"highest_filled": -5.87, "lowest_empty": -2.41}}}}, "precursor_on_the_clean_surfaces": {"Ru(0001)": {"cell": "1.01 nm², 64 atoms before the gas, 3×3 k-points and 510 eV", "doubts": ["Some of these results are doubtful; see the notes after them."], "whole_molecule": {"held_by": "3 bonds between its Ru and the face's Ru and 5 bonds between its C and the face's Ru", "shortest_distances_Å": {"its Ru to the face's Ru": 2.56, "its C to the face's Ru": 2.14}, "its_most_stretched_bond": "Ru–C, by 114%", "bader_charge_of_the_bound_molecule_e": -0.38, "binding_energy_eV": {"r²SCAN+rVV10": -3.15, "rev-vdW-DF2": -2.7, "optB88-vdW": -2.62, "spread": "0.53 eV (17%)"}, "vibrations": "calculated", "desorption": {"log10_prefactor_per_second_at_250_C": 18.1, "log10_rate_constant_per_second": {"r²SCAN+rVV10": [-20.3, -13.0, -8.0], "rev-vdW-DF2": [-15.0, -8.6, -4.3], "optB88-vdW": [-14.0, -7.9, -3.7], "spread": [6.3, 5.1, 4.3]}}}, "fastest_reaction_by_r²SCAN+rVV10_at_250_C": {"equation": "Ru(EtCp)₂ → C₁₄H₁₇Ru* + H*, by C–H scission", "doubts": ["Its top is the highest structure on the lowest way through all that DFT's search calculated, and may be no true saddle.", "Some of these results are doubtful; see the notes after them."], "sort": "scission of one of its C–H bonds", "lengths_at_its_top_Å": {"C–H, parting": 1.44}, "bader_charge_of_the_gas's_atoms_at_its_end_e": -0.59, "barrier_eV": {"r²SCAN+rVV10": 0.21, "rev-vdW-DF2": 0.18, "optB88-vdW": 0.22, "spread": "0.04 eV (19%)"}, "reaction_energy_eV": {"r²SCAN+rVV10": -3.94, "rev-vdW-DF2": -3.44, "optB88-vdW": -3.31, "spread": "0.63 eV (16%)"}, "vibrations": "calculated", "log10_prefactor_per_second_at_250_C": 13.0, "notes_on_the_results": {"doubts": ["An approximate top stands in for its transition state, so its rate is rough.", "On its path the molecule comes near its periodic image, so the values include that contact."]}}, "log10_rate_of_the_fastest_reaction_per_site_per_second": {"r²SCAN+rVV10": [4.2, 4.1, 4.1], "rev-vdW-DF2": [4.2, 4.1, 4.1], "optB88-vdW": [4.2, 4.1, 4.1], "spread": [0.0, 0.0, 0.0]}, "other_reactions": [{"equation": "Ru(EtCp)₂ → Ru(EtCp)* + EtCp*", "no_result": "DFT followed it, but its top, its product or its rate was unsound, so its values are left out. As calculated it wasn't clearly faster than those that are given, though it might be."}], "notes_on_the_results": {"doubts": ["The bound molecule comes within 2.3 Å of its periodic image, so its energy includes that contact.", "The bound molecule has a bond far longer than in the gas (Ru–C, by 114%), so it's only loosely called whole. Its binding, and the barriers that count from it, are those of a molecule that has already opened or partly come apart."]}}, "AlN": {"cell": "1.00 nm², 144 atoms before the gas, 1×1 k-points and 510 eV", "doubts": ["Some of these results are doubtful; see the notes after them."], "whole_molecule": {"held_by": "no bond or hydrogen bond, going by distances", "shortest_distances_Å": {"its H to the face's N": 2.46}, "bader_charge_of_the_bound_molecule_e": -0.03, "binding_energy_eV": {"r²SCAN+rVV10": -0.82, "rev-vdW-DF2": -0.71, "optB88-vdW": -1.01, "HSE06-D3(BJ)": -0.85, "ωB97M-V": -0.94, "spread": "0.30 eV (37%)"}, "vibrations": "calculated", "desorption": {"log10_prefactor_per_second_at_250_C": 17.3, "log10_rate_constant_per_second": {"r²SCAN+rVV10": [8.9, 10.5, 11.6], "rev-vdW-DF2": [10.1, 11.5, 12.5], "optB88-vdW": [6.6, 8.7, 10.0], "HSE06-D3(BJ)": [8.4, 10.1, 11.3], "ωB97M-V": [7.4, 9.3, 10.6], "spread": [3.5, 2.8, 2.5]}}}, "fastest_reaction_by_r²SCAN+rVV10_at_250_C": {"equation": "N–H* + Ru(EtCp)₂ → N–Ru(EtCp)* + EtCpH", "doubts": ["Some of these results are doubtful; see the notes after them."], "sort": "exchange of its EtCp with the face's N–H", "lengths_at_its_top_Å": {"N–H, parting": 1.48, "H–C, forming": 1.27, "Ru–N, forming": 2.37}, "barrier_eV": {"r²SCAN+rVV10": 3.57, "rev-vdW-DF2": 3.5, "optB88-vdW": 3.41, "HSE06-D3(BJ)": 3.73, "spread": "0.32 eV (9%)"}, "reaction_energy_with_the_by_product_in_the_gas_eV": {"r²SCAN+rVV10": 1.0, "rev-vdW-DF2": 1.05, "optB88-vdW": 0.81, "HSE06-D3(BJ)": 0.92, "spread": "0.24 eV (24%)"}, "desorption_barrier_of_the_by_product_eV": "The products lie under 0.1 eV higher apart than where the path ended, which may be a strained state.", "vibrations": "calculated", "log10_prefactor_per_second_at_250_C": 12.9, "notes_on_the_results": {"doubts": ["Another proposed path, which might be lower, came to nothing in DFT."]}}, "log10_rate_of_the_fastest_reaction_per_site_per_second": {"r²SCAN+rVV10": [-32.4, -26.3, -22.2], "rev-vdW-DF2": [-32.8, -26.7, -22.4], "optB88-vdW": [-28.2, -23.0, -19.3], "HSE06-D3(BJ)": [-33.9, -27.6, -23.2], "spread": [5.7, 4.6, 3.9]}, "notes_on_the_results": {"doubts": ["The bound molecule comes within 2.6 Å of its periodic image, so its energy includes that contact."]}}}, "inhibitor_on_the_clean_surfaces": {"Ru(0001)": {"cell": "1.01 nm², 64 atoms before the gas, 3×3 k-points and 510 eV", "whole_molecule": {"held_by": "3 bonds between its C and the face's Ru and 1 bond between its N and the face's Ru", "shortest_distances_Å": {"its C to the face's Ru": 2.15, "its N to the face's Ru": 2.21}, "its_most_stretched_bond": "C–C, by 4%", "bader_charge_of_the_bound_molecule_e": -0.29, "binding_energy_eV": {"r²SCAN+rVV10": -3.48, "rev-vdW-DF2": -3.03, "optB88-vdW": -2.75, "spread": "0.73 eV (21%)"}, "vibrations": "calculated", "desorption": {"log10_prefactor_per_second_at_250_C": 19.0, "log10_rate_constant_per_second": {"r²SCAN+rVV10": [-22.2, -14.3, -8.9], "rev-vdW-DF2": [-16.8, -10.0, -5.3], "optB88-vdW": [-13.5, -7.2, -3.0], "spread": [8.7, 7.1, 5.9]}}}, "fastest_reaction_by_r²SCAN+rVV10_at_250_C": {"equation": "aniline → NHPh* + H*, by N–H scission", "doubts": ["Some of these results are doubtful; see the notes after them."], "sort": "scission of its N–H bond", "lengths_at_its_top_Å": {"N–H, parting": 1.45}, "bader_charge_of_the_gas's_atoms_at_its_end_e": -1.01, "barrier_eV": {"r²SCAN+rVV10": 0.95, "rev-vdW-DF2": 0.91, "optB88-vdW": 0.94, "spread": "0.04 eV (4%)"}, "top_eV": {"r²SCAN+rVV10": -2.53, "rev-vdW-DF2": -2.12, "optB88-vdW": -1.8, "spread": "0.73 eV (29%)"}, "reaction_energy_eV": {"r²SCAN+rVV10": -3.47, "rev-vdW-DF2": -3.03, "optB88-vdW": -2.73, "spread": "0.74 eV (21%)"}, "vibrations": "calculated and estimated", "log10_prefactor_per_second_at_250_C": 13.3, "notes_on_the_results": {"doubts": ["By r²SCAN+rVV10 at 250 °C its H could return within a second, so its rate holds only if that H is carried off.", "Its reaction energy is that of a lower form of the product, to which no way was calculated."]}}, "log10_rate_of_the_fastest_reaction_per_site_per_second": {"r²SCAN+rVV10": [4.1, 5.3, 5.3], "rev-vdW-DF2": [4.6, 5.3, 5.3], "optB88-vdW": [4.2, 5.3, 5.3], "spread": [0.5, 0.0, 0.0]}, "other_reactions": [{"equation": "aniline → C₆H₆N* + H*, by C–H scission", "r²SCAN+rVV10": {"top_eV": -2.55, "reaction_energy_eV": -3.14}}]}, "AlN": {"cell": "1.00 nm², 144 atoms before the gas, 1×1 k-points and 510 eV", "whole_molecule": {"held_by": "no bond or hydrogen bond, going by distances", "shortest_distances_Å": {"its H to the face's H": 2.3}, "bader_charge_of_the_bound_molecule_e": 0.01, "binding_energy_eV": {"r²SCAN+rVV10": -0.66, "rev-vdW-DF2": -0.56, "optB88-vdW": -0.74, "HSE06-D3(BJ)": -0.65, "ωB97M-V": -0.73, "spread": "0.18 eV (27%)"}, "vibrations": "calculated", "desorption": {"log10_prefactor_per_second_at_250_C": 16.7, "log10_rate_constant_per_second": {"r²SCAN+rVV10": [10.1, 11.4, 12.2], "rev-vdW-DF2": [11.2, 12.3, 13.0], "optB88-vdW": [9.1, 10.6, 11.6], "HSE06-D3(BJ)": [10.2, 11.5, 12.3], "ωB97M-V": [9.3, 10.7, 11.7], "spread": [2.1, 1.7, 1.4]}}}, "fastest_reaction_by_r²SCAN+rVV10_at_250_C": {"equation": "NH₂* + aniline → NHPh* + NH₃", "doubts": ["Some of these results are doubtful; see the notes after them."], "sort": "condensation of its N–H with the face's N–H group", "lengths_at_its_top_Å": {"N–H, parting": 1.02, "H–N, forming": 2.5, "Al–N, forming": 3.63}, "barrier_eV": {"r²SCAN+rVV10": 1.91, "rev-vdW-DF2": 1.74, "optB88-vdW": 1.76, "HSE06-D3(BJ)": 1.92, "ωB97M-V": 1.87, "spread": "0.18 eV (9%)"}, "top_eV": {"r²SCAN+rVV10": 1.25, "rev-vdW-DF2": 1.18, "optB88-vdW": 1.02, "HSE06-D3(BJ)": 1.27, "ωB97M-V": 1.14, "spread": "0.25 eV (20%)"}, "reaction_energy_with_the_by_product_in_the_gas_eV": {"r²SCAN+rVV10": 0.35, "rev-vdW-DF2": 0.4, "optB88-vdW": 0.31, "HSE06-D3(BJ)": 0.28, "ωB97M-V": 0.33, "spread": "0.12 eV (34%)"}, "desorption_barrier_of_the_by_product_eV": {"r²SCAN+rVV10": 0.34, "rev-vdW-DF2": 0.3, "optB88-vdW": 0.36, "HSE06-D3(BJ)": 0.32, "ωB97M-V": 0.34, "spread": "0.06 eV (18%)"}, "vibrations": "calculated", "log10_prefactor_per_second_at_250_C": 12.0, "notes_on_the_results": {"doubts": ["A stretch of its way has no located saddle, and a higher one may lie there.", "Its saddle is very loose, or another motion's."]}}, "log10_rate_of_the_fastest_reaction_per_site_per_second": {"r²SCAN+rVV10": [-15.5, -12.4, -10.3], "rev-vdW-DF2": [-14.6, -11.7, -9.7], "optB88-vdW": [-12.6, -10.1, -8.4], "HSE06-D3(BJ)": [-15.6, -12.6, -10.5], "ωB97M-V": [-14.1, -11.4, -9.4], "spread": [3.0, 2.5, 2.1]}}}, "inhibitor_layers": {"Ru(0001)": {"form": "a layer of C₆H₆N from aniline, held by N–Ru and C–Ru bonds (aniline → C₆H₆N* + ½ H₂)", "molecules_in_the_cell": 3, "molecules_per_nm2": 1.9, "height_Å": 2.6, "bonds_to_the_face": {"N–Ru": {"for_each_molecule": 1.0, "mean_Å": 2.14}, "C–Ru": {"for_each_molecule": 4.7, "mean_Å": 2.28}}, "share_of_the_face_hidden_from_above": 0.74, "widest_opening_from_above_Å": 3.6, "widest_opening_with_one_missing_Å": 6.8, "energy_of_adding_the_first_eV": {"r²SCAN+rVV10": -2.85, "rev-vdW-DF2": -2.47, "optB88-vdW": -2.26, "spread": "0.59 eV (21%)"}, "loss_by_H₂": {"equation": "C₆H₆N* + H₂ → aniline + H*", "doubts": ["Some of these results are doubtful; see the notes after them."], "top_eV": {"rev-vdW-DF2": -0.07, "optB88-vdW": 0.04}, "note": "In r²SCAN+rVV10 its top is crossed far faster than this, and the rate is set by the escape of what leaves.", "reaction_energy_with_the_by_product_adsorbed_eV": {"rev-vdW-DF2": -0.86, "optB88-vdW": -0.77}, "reaction_energy_with_the_by_product_in_the_gas_eV": {"r²SCAN+rVV10": 1.84, "rev-vdW-DF2": 1.58, "optB88-vdW": 1.45, "spread": "0.39 eV (21%)"}, "vibrations": "calculated", "log10_rate_per_molecule_per_second": {"r²SCAN+rVV10": [-14.5, -9.3, -6.3], "rev-vdW-DF2": [-10.7, -6.8, -4.2], "optB88-vdW": [-9.2, -5.6, -3.2], "spread": [5.3, 3.7, 3.1]}, "notes_on_the_results": {"doubts": ["The layer is crowded, in that its weakest molecule gains 0.5 eV less than a lone one in r²SCAN+rVV10. Any one molecule's loss can relieve that, so a fast loss may only thin the layer."]}}}, "AlN": {"no_layer": "No layer was built, since by r²SCAN+rVV10 the whole molecule leaves within a second even at 100 °C, and no reaction that was found would leave a lasting product within an hour at 1 kPa and up to 400 °C."}}, "precursor_on_a_full_layer": {"Ru(0001)": {"cell": "1.57 nm², with 139 atoms in the slab and its layer, 2×2 k-points and a cutoff of 510 eV", "not_searched": ["No further reaction was searched, since in the learned potential the precursor reacts freely with the face itself."], "whole_molecule": {"held_by": "no bond or hydrogen bond, going by distances", "shortest_distances_Å": {"its H to the face's Ru": 2.76}, "height_of_its_Ru_above_the_undisturbed_layer's_highest_heavy_atom_Å": 3.2, "bader_charge_of_the_bound_molecule_e": -0.05, "binding_energy_eV": {"r²SCAN+rVV10": -1.04, "rev-vdW-DF2": -0.87, "optB88-vdW": -1.16, "spread": "0.29 eV (28%)"}, "vibrations": "estimated", "desorption": {"log10_prefactor_per_second_at_250_C": 18.2, "log10_rate_constant_per_second": {"r²SCAN+rVV10": [7.2, 9.3, 10.8], "rev-vdW-DF2": [9.2, 11.0, 12.1], "optB88-vdW": [5.8, 8.2, 9.8], "spread": [3.4, 2.8, 2.3]}}}, "fastest_reaction_by_r²SCAN+rVV10_at_250_C": {"equation": "Ru(EtCp)₂ → C₁₄H₁₇Ru* + H*, by C–H scission", "doubts": ["Some of these results are doubtful; see the notes after them."], "sort": "scission of one of its C–H bonds", "lengths_at_its_top_Å": {"C–H, parting": 1.45}, "barrier_eV": {"r²SCAN+rVV10": 0.27, "rev-vdW-DF2": 0.42, "optB88-vdW": 0.59, "spread": "0.32 eV (119%)"}, "top_eV": {"r²SCAN+rVV10": -0.77, "rev-vdW-DF2": -0.44, "optB88-vdW": -0.57, "spread": "0.33 eV (43%)"}, "reaction_energy_eV": {"r²SCAN+rVV10": -1.58, "rev-vdW-DF2": -1.19, "optB88-vdW": -1.29, "spread": "0.39 eV (25%)"}, "vibrations": "estimated", "log10_prefactor_per_second_at_250_C": 12.8, "notes_on_the_results": {"doubts": ["By r²SCAN+rVV10 at 250 °C its H could return within a second, so its rate holds only if that H is carried off."]}}, "log10_rate_of_the_fastest_reaction_per_site_per_second": {"r²SCAN+rVV10": [4.2, 4.1, 4.1], "rev-vdW-DF2": [4.1, 3.7, 3.0], "optB88-vdW": [4.2, 4.1, 3.8], "spread": [0.1, 0.4, 1.1]}}}, "precursor_on_a_layer_with_one_molecule_missing": {"Ru(0001)": {"cell": "1.57 nm², with 126 atoms in the slab and its layer, 2×2 k-points and a cutoff of 510 eV", "not_searched": ["No further reaction was searched, since in the learned potential the precursor reacts freely with the face itself."], "whole_molecule": {"held_by": "bonding of its Ru to the face's Ru and bonding of its C to the face's Ru", "shortest_distances_Å": {"its C to the face's Ru": 2.17, "its Ru to the face's Ru": 2.52}, "height_of_its_Ru_above_the_undisturbed_layer's_highest_heavy_atom_Å": 0.0, "bader_charge_of_the_bound_molecule_e": -0.59, "binding_energy_eV": {"r²SCAN+rVV10": -1.99, "rev-vdW-DF2": -1.62, "optB88-vdW": -1.64, "spread": "0.37 eV (19%)"}, "vibrations": "estimated", "desorption": {"log10_prefactor_per_second_at_250_C": 19.0, "log10_rate_constant_per_second": {"r²SCAN+rVV10": [-4.4, 0.1, 3.1], "rev-vdW-DF2": [0.0, 3.7, 6.1], "optB88-vdW": [-0.2, 3.5, 6.0], "spread": [4.4, 3.6, 3.0]}}}, "fastest_reaction_by_r²SCAN+rVV10_at_250_C": {"equation": "Ru(EtCp)₂ → C₁₄H₁₇Ru* + H*, by C–H scission", "sort": "scission of one of its C–H bonds", "lengths_at_its_top_Å": {"C–H, parting": 1.45}, "barrier_eV": {"r²SCAN+rVV10": 0.37, "rev-vdW-DF2": 0.4, "optB88-vdW": 0.53, "spread": "0.16 eV (43%)"}, "top_eV": {"r²SCAN+rVV10": -1.63, "rev-vdW-DF2": -1.22, "optB88-vdW": -1.11, "spread": "0.52 eV (32%)"}, "reaction_energy_eV": {"r²SCAN+rVV10": -2.4, "rev-vdW-DF2": -1.94, "optB88-vdW": -1.83, "spread": "0.57 eV (24%)"}, "vibrations": "estimated", "log10_prefactor_per_second_at_250_C": 12.6}, "log10_rate_of_the_fastest_reaction_per_site_per_second": {"r²SCAN+rVV10": [4.2, 4.1, 4.1], "rev-vdW-DF2": [4.2, 4.1, 4.1], "optB88-vdW": [4.2, 4.1, 4.1], "spread": [0.0, 0.0, 0.0]}}}, "comparison": {"about": "These are calculated steps on ideal slabs, and no forecast of whether or where a film grows, even where the methods agree. A rule that we built on such steps called 22 of 50 published cases of selective deposition rightly (44%), where always saying “no selectivity” gets 25. What follows comes from the same states as the rates above. The precursor's uptake is how often an empty site gains it for at least a second. Where the bound molecule stays that long, every collision is assumed to count, less any that a calculated saddle before that state turns back. Otherwise it's the collisions times the chance of its likeliest reaction that leaves its central atom there. It has a range where a product can fall back or carry that atom off, or where the whole molecule, if it ignored its neighbours, would fill most sites but leaves within a second, as the further step that uses that state up takes a second or no time. Where r²SCAN+rVV10 has a by-product leave within that second, its calculated exit is the further step, and gives no range. By our own criterion the inhibitor stays where a lone molecule takes the layer's form within 100 s at 100 Pa, and then can't return to the gas within a second. A form that loses an H to a metal, or an acidic one to a bare metallic nitride's N or a metal's adsorbed O (whose hop to the metal is assumed), stays instead unless it's over 0.2 eV uphill in free energy, with that H adsorbed or gone as H₂ at 0.1 Pa, and always where we lack the H's energy. The layer is then taken to be complete, unless heat removes one of its molecules, or takes one over the top of a scission on a metal (other than a β hydrogen's), within a second, which may only thin it, and the precursor then has no rate. Nor has it where a form that wouldn't last crosses such a top, or loses one of two fragments other than H, sooner than it returns to the gas. Otherwise, where no form stays the surface is taken to be clean, though a few molecules may still break there, and where only another form does, whose layer wasn't calculated, the precursor has no rate. A layer is full by our own cut-off on what a further molecule gains, and a missing molecule's site is as it was before the inhibitor came. Further bonds, cross-links and reactions of a molecule's leftover ligands are left out, and only a few sorts of loss were searched. A form that has given off a by-product is assumed not to return, though on a hydroxylated oxide it might, by taking a neighbouring OH's proton.", "the_inhibitor's_fate": {"Ru(0001)": {"note": "These leave out its decomposition, which has no calculated rate.", "r²SCAN+rVV10": ["stays unless it decomposes", "stays unless it decomposes", "stays unless it decomposes"], "rev-vdW-DF2": ["stays unless it decomposes", "stays unless it decomposes", "stays unless it decomposes"], "optB88-vdW": ["stays unless it decomposes", "stays unless it decomposes", "stays unless it decomposes"]}, "AlN": {"r²SCAN+rVV10": ["reacts too slowly to stay", "reacts too slowly to stay", "reacts too slowly to stay"], "rev-vdW-DF2": ["reacts too slowly to stay", "reacts too slowly to stay", "reacts too slowly to stay"], "optB88-vdW": ["reacts too slowly to stay", "reacts too slowly to stay", "reacts too slowly to stay"], "HSE06-D3(BJ)": ["reacts too slowly to stay", "reacts too slowly to stay", "reacts too slowly to stay"], "ωB97M-V": ["reacts too slowly to stay", "reacts too slowly to stay", "reacts too slowly to stay"]}}, "log10_of_the_precursor's_uptake_on_Ru(0001)_over_that_on_AlN": {"without the inhibitor": {"r²SCAN+rVV10": [36.6, 30.5, 26.3], "rev-vdW-DF2": [37.0, 30.8, 26.5], "optB88-vdW": [32.4, 27.1, 23.4], "spread": [4.6, 3.7, 3.1]}}, "at_250_C": {"the inhibitor": "By r²SCAN+rVV10, on Ru(0001) the inhibitor stays unless it decomposes, and on AlN it reacts too slowly to stay. On Ru(0001) one more molecule would still lower the free energy, by about 0.2 eV, so a real layer may be denser, and may block better. On Ru(0001) no rate is given for the layer's loss by heat. The film's own surface is like Ru(0001), so in this model further doses of the inhibitor would fare on the film as they do there.", "without the inhibitor": "By r²SCAN+rVV10, on Ru(0001) the precursor binds by 3.2 eV and stays, and is assumed to be taken up at every collision, which is an upper limit, as any barrier on its way in is left out. On Ru(0001) its bound state already has a bond far longer than in the gas, and so is partly reacted. On AlN the precursor is taken up by reacting (N–H* + Ru(EtCp)₂ → N–Ru(EtCp)* + EtCpH), at under 10^-10 s⁻¹. On AlN that reaction may have an easier way than the one that is given, so the rate may be too low. Its calculated uptake is at least tenfold faster on Ru(0001) by all 3 methods."}}, "run_times": {"about": "Measured hours of all the calculations that this pair draws on, most of which other records share. A card is a GPU.", "programs": ["dft", "dft", "PET-MAD-S 1.6.0", "simple-dftd3 1.7"], "r²SCAN+rVV10": {"core_hours": 1503.16, "card_hours": 0.34}, "rev-vdW-DF2": {"core_hours": 143.38}, "optB88-vdW": {"core_hours": 147.49}, "HSE06-D3(BJ)": {"core_hours": 0.73, "card_hours": 0.09}, "ωB97M-V": {"core_hours": 4.96, "card_hours": 0.08}, "searches, and other runs": {"core_hours": 397.64, "card_hours": 0.24}}}